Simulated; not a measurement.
{"formula": "TiGe2", "space_group": "Fddd", "property": "barrier to an atom's migration", "of": {"atom": "Ge", "mechanism": "interstitial", "path": "the easiest that leads in all three directions"}, "method": {"name": "r²SCAN in a supercell, on paths from nudged elastic bands in the learned potential PET-MAD", "program": "The DFT code, with UPET 0.3.1 and ASE 3.30 for the paths"}, "notes": ["The barrier is the least energy, above the lowest form of one isolated interstitial, at which the hops that were found join into one network in three directions. The energy to make the interstitial, its binding to other defects, and zero-point motion are left out.", "The supercell has 48 atoms and repeats every 10.0 Å, with the crystal's lattice held. The interstitial is neutral, since the crystal is a metal.", "The potential's own values, the hops' lengths and the size corrections come from structures that the learned potential PET-MAD relaxed and DFT didn't. The potential was trained on r²SCAN.", "Each energy has its own size correction, for the strain between the defect and its periodic copies, which the potential finds in a cell of 288 atoms.", "Fixed settings of the search for hops, unless a run says otherwise: BFGS relaxes the defect's forms to 0.015 eV/Å or for 150 steps, whichever comes first. A band starts with 5 to 9 images between its ends, and has springs of 1 eV/Å² and the improved tangent. FIRE moves it to 0.3 eV/Å or for 25 steps, and then, with its top image climbing and looser limits for the others, to 0.04 eV/Å or for 80 steps. A band that passes a resting place is split there. A top image that hasn't settled is then moved on its own, by BFGS. A hop is given up if its ends relax to other places, if over 0.12 eV/Å is left on its top image, or if an atom jumps over 2.2 Å between images. In a larger cell BFGS relaxes each form and saddle to 0.01 eV/Å or for 110 steps, with a saddle kept from moving along its band. Any band still running 120 minutes into the search is stopped, and so is any relaxation at 180 minutes.", "Fixed settings of DFT's correction of a hop: it takes up to 10 quasi-Newton steps, which start from the potential's force constants and move no atom over 0.2 Å. They end once the next is predicted to change the energy by under 0.02 eV, or 0.06 after the last that is allowed, and that change is added. A saddle whose first forces reach 0.15 eV/Å (rms) is also tested by a step off it, if any step is left.", "The remaining notes are on the crystal's structure and ground state.", "A real form can lie above another if it is made at high pressure or temperature. DFT can also misrank two forms, as r²SCAN puts rutile above anatase, and hcp Co above bcc."], "caution": "Some of these results are doubtful; see the notes after them.", "values": {"barrier_in_all_three_directions_eV": 0.2, "hops_calculated_in_DFT": [{"between": "two like forms of the interstitial", "atoms_move_by_Å": [2.62, 1.21, 1.21], "saddle_above_the_lowest_form_eV": 0.2}, {"between": "two like forms of the interstitial", "atoms_move_by_Å": [2.01, 1.87, 1.26, 1.21], "saddle_above_the_lowest_form_eV": 0.22}, {"between": "two like forms of the interstitial", "atoms_move_by_Å": [1.8, 1.21, 1.21], "saddle_above_the_lowest_form_eV": 0.22}, {"between": "two like forms of the interstitial", "atoms_move_by_Å": [2.39, 1.98, 1.26, 1.21], "saddle_above_the_lowest_form_eV": 0.23}], "neighbours_of_the_atom_that_moves_farthest": {"at_the_limiting_saddle": "4 Ge at 2.33 to 2.55 Å and 3 Ti at 2.60 to 2.75 Å", "nearest_other_atom_there": "Ti at 3.20 Å"}, "size_correction_in_the_barrier_eV": -0.07, "by_the_learned_potential_alone": {"barrier_in_all_three_directions_eV": 0.24, "energies_along_the_limiting_hop_without_size_correction_eV": [0.0, 0.07, 0.12, 0.22, 0.31, 0.16, 0.0], "limiting_hop_bows_by_Å": 0.5}}, "structure": {"origin_choice": 2, "cell": {"a": 5.031, "b": 8.618, "c": 8.755}, "sites": [["Ti", "8a", 0.125, 0.125, 0.125], ["Ge", "16f", 0.125, 0.4572, 0.125]], "relaxed_in": "r²SCAN", "starting_structure": "a calculated one from the Materials Project"}, "ground_state": {"method": "r²SCAN", "program": "dft", "energy_above_hull_meV_per_atom": 48, "magnetic_order": "none"}, "notes_on_the_results": {"notes": ["As the potential relaxes it, without DFT, the interstitial is a pair of Ge atoms 2.38 Å apart, in place of one on a site of Ge.", "On the potential's interstitial and saddle, r²SCAN found forces of 0.13 eV/Å (rms). Relaxing them in r²SCAN moved atoms by up to 0.17 Å. That took 1 step for the interstitial and 1 step for the saddle.", "The easiest path, which crosses the crystal along a, takes 0.02 eV, by a calculation that rests partly on structures which only the potential relaxed.", "In the supercell the potential has 0.05 eV for the saddle that limits its own easiest path, and on the same structures, with no atom moved, a second potential, PET-OMat, has 0.06 eV.", "The search follows a limited number of forms and hops, and can miss a lower path. Of 11 candidate hops, 6 were followed to a saddle, and 1 of those proved to be several hops in a row.", "The remaining notes are on the crystal's structure and ground state.", "Another structure of this formula, one built by analogy with a form of HfGe₂, in space group Cmcm, lies 10 meV per atom below the crystal."]}, "run_times": {"this_property": ["The learned potential PET-MAD, relaxations and nudged elastic bands for an interstitial's hops (49 atoms, at least 6 paths, minima and saddles relaxed again with 289 atoms): 8.9 min on 16 vCPUs (AMD EPYC).", "The learned potential PET-MAD, finite-difference Hessian to precondition DFT's steps, 5 runs (49 atoms): 26 to 44 s each on 4 vCPUs, summing to 3.0 min.", "r²SCAN single point, 10 runs (49 atoms, 72 k-points): 85 s to 1.9 min each on 16 vCPUs, summing to 16 min.", "Together these used 7.0 vCPU-hours."]}}